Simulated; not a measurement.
{"formula": "CaOsSi", "space_group": "P4/nmm", "property": "relaxed structure and formation energy", "method": {"name": "r²SCAN", "program": "our DFT code", "known_error": "On alloys and other crystals with few anions or none in our tests, it missed measured formation enthalpies by 0.05 eV per atom and volumes by 1.5% on average. Its competing phases and elements may have used any of our builds. Put on one zero, their energies agreed within 0.13 meV per atom in nine of ten, but about one magnetic run in fifty ended in another state."}, "notes": ["A learned potential took the relaxation's first steps, and DFT finished it. No distortion of lower symmetry was looked for, except any that an order of spins or orbitals brings, so the crystal may be unstable against one.", "The values with spin–orbit coupling rest on a further run, with no atom moved. All the others leave it out. In our tests on six compounds, our DFT code and VASP differed by 0.01 eV per atom on average in the coupling's effect on the formation energy.", "The hull is built from a list of measured and predicted phases of these elements, in the same method. Most of those were relaxed by a learned potential and then loosely by DFT, which in a few left the potential's cell as it was.", "In our tests the cohesive energies of 22 transition metals missed by 0.4 eV per atom on average, and a compound carries its elements' errors in proportion.", "The states at the Fermi level are averaged over about 0.1 eV.", "The formation energy is relative to fcc Ca, hcp Os and diamond Si.", "Our list of phases has no other structure of this formula, so none was compared."], "values": {"formation_energy_eV_per_atom": -0.538, "energy_above_hull_meV_per_atom": 0, "cohesive_energy_eV_per_atom": 5.5, "band_gap_eV": 0.0, "states_at_fermi_level_per_eV_per_atom": 0.38, "unenhanced_sommerfeld_coefficient_mJ_per_K2_per_mol_of_atoms": 0.88, "density_g_per_cm3": 7.07, "volume_Å3_per_atom": 20.24, "magnetic_order": "none", "formation_energy_with_spin_orbit_eV_per_atom": -0.52, "band_gap_with_spin_orbit_eV": 0.0, "states_at_fermi_level_with_spin_orbit_per_eV_per_atom": 0.35, "dimensions_of_bonding": 3, "is_polar": false, "nearest_neighbours_Å": {"Os–Si": 2.41, "Ca–Os": 3.03}, "neighbours": {"Ca": "4 Os at 3.03 Å, 6 Si (4 at 3.17, 1 at 3.31 and 1 at 3.44 Å) and 4 Ca at 3.85 Å", "Os": "4 Si at 2.41 Å, 4 Os at 3.00 Å and 4 Ca at 3.03 Å", "Si": "4 Os at 2.41 Å and 6 Ca (4 at 3.17, 1 at 3.31 and 1 at 3.44 Å)"}, "shortest_distances_of_other_pairs_Å": {"Si–Si": 3.77}, "lowest_mixture_of_other_formulas": [{"formula": "CaOs4Si2", "space_group": "Cmmm", "share_of_atoms": 0.389, "formation_energy_eV_per_atom": -0.441, "structure_is_from": "Alexandria"}, {"formula": "Ca2Si", "space_group": "Pnma", "share_of_atoms": 0.333, "formation_energy_eV_per_atom": -0.544, "structure_is_from": "the Materials Project"}, {"formula": "CaOs2Si2", "space_group": "I4/mmm", "share_of_atoms": 0.278, "formation_energy_eV_per_atom": -0.587, "structure_is_by_analogy": true}], "energy_above_that_mixture_meV_per_atom": -22}, "structure": {"origin_choice": 2, "cell": {"a": 4.243, "c": 6.746}, "sites": [["Ca", "2c", 0.25, 0.25, 0.3207], ["Os", "2a", 0.75, 0.25, 0], ["Si", "2c", 0.25, 0.25, 0.8306]], "relaxed_in": "r²SCAN", "before_relaxation": {"source": "a calculated one from the Open Quantum Materials Database", "space_group": "P4/nmm", "origin_choice": 2, "cell": {"a": 4.244, "c": 6.78}, "sites": [["Ca", "2c", 0.25, 0.25, 0.3237], ["Os", "2a", 0.75, 0.25, 0], ["Si", "2c", 0.25, 0.25, 0.8268]]}}, "notes_on_the_results": {"notes": ["The relaxed crystal is itself among the listed phases, one from OQMD.", "No lower state came from starting with parallel spins."]}, "run_times": {"relaxation_and_ground_state": ["The learned potential PET-MAD, first guess at the structure, which DFT may not use (6 atoms): 19 s on 4 vCPUs (Intel Xeon).", "Our DFT code, r²SCAN single point, 5 runs (6 atoms): from 9 s (72 k-points, spin-polarised) to 17 s (294 k-points, spin-polarised, light settings) on 4 vCPUs (Intel Xeon), summing to 61 s.", "Our DFT code, r²SCAN relaxation (6 atoms, 294 k-points, 5 steps): 10 s on 4 vCPUs (Intel Xeon).", "Our DFT code, r²SCAN single point with band energies (6 atoms, 384 k-points, bands at 186 k-points): 14 s on 4 vCPUs (Intel Xeon).", "Our DFT code, r²SCAN single point with density of states (6 atoms, 245 k-points, 1,960-point k-mesh for the density of states): 12 s on 4 vCPUs (Intel Xeon).", "Our DFT code, r²SCAN+SOC single point with density of states (6 atoms, 245 k-points, 1,960-point k-mesh for the density of states): 14 s on 16 vCPUs (Intel Xeon).", "Together these used 11 vCPU-minutes."]}}